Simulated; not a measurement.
{"material": "amorphous Hf₅₁Zr₂₉Al₂₀ oxide", "family": "amorphous high-κ oxides", "design": {"base": "Hf", "second": "Zr", "second_percent": 29, "third": "Al", "third_percent": 20, "fourth": null, "fourth_percent": 0, "nitrogen": 0}, "nominal_atomic_percent": {"Al": 6.9, "Hf": 17.59, "O": 65.52, "Zr": 10.0}, "method": "One cell of this glass, which learned potentials quenched from the melt and DFT then relaxed. One cell's values scatter about the glass's. Springs kept the hot anions from pairing. So fast a quench leaves more disorder than a real glass has, and the composition may really crystallise or unmix. VASP then calculated the cells in r²SCAN+rVV10 at one k-point, without spin. A cell counts as relaxed if no force is over 0.15 eV/Å. A learned potential proposes how the ions follow a strain or a field, and directions in which it slides are pinned. That can leave one cell's modulus a fifth too high. The moduli are Voigt's averages, an upper bound. Neighbours are counted within 1.32 times the cation's usual distance to its three nearest anions, and their means are over the cations. The mean bond length averages each kind of bond's median. The formation energy is from the elements' crystals and molecules, whose runs had their own cutoff and k-meshes, with no correction. The electrons' responses are plain r²SCAN's. The spectrum is of independent electrons on a finer mesh, with the empty bands raised by HSE06's shift. Tauc's line is fitted where α is 30,000 to 200,000 per cm, and no gap is given where it ends well below the cells' lowest transitions. The index is at 633 nm, from ε∞ in a finite field, with that spectrum's dispersion.", "check_against_measurements": {"summary": "Against measurements on dense films and bulk glasses of oxides and oxynitrides, this method's mean error, and its root-mean-square error in a change, were: density 1% low and 5% (45 cases); Young's modulus 18% low and 21% (29 cases); index 1% high and 3% (34 cases); dielectric constant κ 3% low and 37% (76 cases); Tauc gap 13% low and 23% (31 cases, and 1 with no value). Over amorphous materials of all sorts, they were 1% high and 2% for 50 bond lengths, and 1% high and 13% for 53 coordination numbers. No formation energy or thermal conductivity was compared.", "properties": {"density": {"bar": "met", "least_change_taken_as_resolved": "12%"}, "Young's modulus": {"bar": "missed, with an error in a change of 21% (23% among films), against a bar of 11% and 64% for predicting no change", "least_change_taken_as_resolved": "26%"}, "refractive index": {"bar": "missed, with an error in a change of 4.1% among films, against a bar of 3.5% and 19% for predicting no change", "least_change_taken_as_resolved": "7%"}, "dielectric constant κ": {"bar": "missed, with an error in a change of 37% (45% among films), against a bar of 15% and 90% for predicting no change", "least_change_taken_as_resolved": "57%"}, "Tauc gap": {"bar": "missed, with an error in a change of 23%, against a bar of 9% and 39% for predicting no change", "least_change_taken_as_resolved": "26%"}, "mean bond length": {"bar": "missed, with an error in a change of 2.7% among films, against a bar of 2% and 22% for predicting no change", "least_change_taken_as_resolved": "4%"}, "mean coordination number": {"bar": "missed, with an error in a change of 13% (15% among films), against a bar of 10% and 69% for predicting no change", "least_change_taken_as_resolved": "17%"}}}, "atoms_in_the_cell": {"Al": 6, "Hf": 18, "O": 65, "Zr": 10}, "density_g_per_cm3": 7.459, "youngs_modulus_gpa": 156.438, "mean_coordination": 6.147, "mean_bond_length_angstrom": 2.075, "formation_energy_ev_per_atom": -3.608, "bulk_modulus_gpa": 137.017, "shear_modulus_gpa": 59.722, "failures": [], "structure_from_the_learned_potential": {"cubic_cell_side_angstrom": 10.6, "positions_angstrom": {"Al": [[7.985, 9.203, 6.541], [0.219, 10.576, 8.311], [2.21, 4.116, 4.573], [10.157, 0.094, 0.419], [10.138, 0.315, 5.8], [0.884, 5.04, 7.081]], "Hf": [[9.68, 2.572, 4.086], [2.117, 1.637, 0.289], [0.057, 4.219, 1.533], [0.694, 9.795, 3.153], [4.367, 10.125, 2.316], [1.454, 7.956, 6.312], [4.739, 2.246, 4.734], [2.501, 2.26, 7.178], [7.754, 9.118, 0.736], [7.129, 10.18, 3.859], [4.403, 5.585, 6.713], [4.607, 7.175, 0.814], [10.051, 6.038, 4.266], [7.364, 2.054, 1.751], [0.119, 7.304, 1.055], [3.07, 7.319, 3.681], [7.881, 3.578, 6.428], [2.776, 4.977, 9.796]], "O": [[3.034, 1.605, 9.062], [2.115, 5.879, 4.646], [9.358, 4.668, 10.528], [0.626, 4.003, 3.484], [4.107, 4.239, 8.424], [1.146, 9.039, 7.885], [3.346, 3.329, 3.43], [8.963, 3.249, 2.238], [8.113, 1.321, 3.491], [5.145, 0.254, 4.085], [1.658, 8.532, 0.95], [3.801, 9.635, 8.414], [1.115, 10.557, 9.908], [6.28, 4.721, 7.141], [7.338, 5.594, 9.406], [4.161, 9.156, 0.397], [8.825, 7.302, 0.203], [8.524, 0.987, 0.521], [0.85, 0.708, 1.657], [3.901, 0.971, 0.969], [0.243, 0.944, 4.212], [5.942, 1.814, 9.286], [1.349, 3.969, 8.575], [3.582, 6.002, 2.199], [8.686, 9.943, 5.065], [3.261, 8.378, 5.528], [8.329, 6.798, 4.636], [1.278, 5.591, 0.761], [0.763, 7.559, 3.23], [0.499, 2.825, 0.201], [5.67, 2.65, 2.817], [3.064, 3.5, 0.6], [9.692, 4.87, 7.73], [7.494, 8.521, 2.775], [9.003, 4.35, 4.912], [6.3, 5.575, 2.453], [9.316, 10.26, 7.347], [0.102, 6.474, 6.164], [6.466, 2.612, 5.512], [3.664, 3.745, 5.842], [5.043, 7.371, 7.387], [0.966, 0.976, 6.991], [9.803, 9.346, 1.677], [3.276, 6.932, 9.858], [6.447, 0.02, 1.842], [9.889, 1.374, 9.021], [6.734, 3.657, 0.594], [0.416, 7.248, 9.541], [4.846, 8.146, 2.769], [4.859, 5.202, 0.058], [2.382, 6.103, 7.36], [9.17, 1.996, 5.975], [7.959, 2.91, 8.395], [6.505, 7.472, 0.531], [3.786, 1.152, 6.19], [8.299, 7.746, 7.456], [0.541, 9.336, 5.234], [9.515, 5.895, 2.213], [2.67, 9.516, 3.195], [6.438, 8.72, 5.288], [6.575, 9.961, 9.887], [9.146, 9.683, 9.805], [4.8, 6.284, 4.797], [6.679, 10.236, 7.318], [1.2, 3.624, 6.009]], "Zr": [[4.868, 9.144, 6.699], [6.06, 3.962, 9.147], [9.085, 6.659, 8.772], [7.639, 5.632, 0.852], [4.74, 0.258, 9.714], [4.611, 4.139, 1.931], [7.885, 0.608, 8.831], [9.945, 3.351, 9.13], [2.171, 8.607, 9.639], [6.522, 7.046, 3.93]]}}, "structure_relaxed_by_dft": {"cubic_cell_side_angstrom": 10.585, "positions_angstrom": {"Al": [[7.946, 9.199, 6.522], [0.207, 10.534, 8.318], [2.202, 4.11, 4.575], [10.15, 0.102, 0.412], [10.126, 0.324, 5.802], [0.875, 5.024, 7.065]], "Hf": [[9.664, 2.572, 4.074], [2.123, 1.631, 0.294], [0.063, 4.21, 1.525], [0.685, 9.788, 3.155], [4.364, 10.107, 2.318], [1.446, 7.927, 6.299], [4.734, 2.234, 4.742], [2.5, 2.251, 7.173], [7.758, 9.103, 0.732], [7.118, 10.181, 3.855], [4.407, 5.6, 6.71], [4.609, 7.159, 0.812], [10.02, 6.029, 4.257], [7.342, 2.05, 1.743], [0.13, 7.298, 1.041], [3.02, 7.32, 3.648], [7.883, 3.586, 6.432], [2.758, 4.98, 9.791]], "O": [[3.028, 1.607, 9.048], [2.1, 5.874, 4.644], [9.373, 4.677, 10.496], [0.628, 4.0, 3.477], [4.1, 4.247, 8.419], [1.134, 9.012, 7.873], [3.339, 3.315, 3.441], [8.952, 3.25, 2.212], [8.103, 1.332, 3.483], [5.122, 0.234, 4.11], [1.702, 8.493, 0.957], [3.8, 9.617, 8.396], [1.141, 10.528, 9.904], [6.273, 4.725, 7.13], [7.34, 5.586, 9.393], [4.18, 9.147, 0.397], [8.821, 7.301, 0.187], [8.504, 0.944, 0.545], [0.839, 0.718, 1.659], [3.898, 0.968, 0.974], [0.251, 0.951, 4.214], [5.936, 1.821, 9.303], [1.347, 3.962, 8.551], [3.575, 5.987, 2.198], [8.675, 9.949, 5.059], [3.237, 8.366, 5.488], [8.307, 6.804, 4.622], [1.293, 5.582, 0.76], [0.774, 7.547, 3.222], [0.52, 2.83, 0.187], [5.662, 2.635, 2.829], [3.063, 3.492, 0.609], [9.663, 4.839, 7.696], [7.485, 8.528, 2.767], [8.97, 4.349, 4.886], [6.289, 5.573, 2.444], [9.285, 10.256, 7.339], [0.08, 6.452, 6.16], [6.454, 2.608, 5.526], [3.648, 3.711, 5.856], [5.001, 7.407, 7.327], [0.956, 0.967, 6.998], [9.81, 9.313, 1.664], [3.297, 6.921, 9.824], [6.419, 0.033, 1.847], [9.886, 1.351, 9.055], [6.736, 3.659, 0.598], [0.438, 7.217, 9.526], [4.826, 8.132, 2.766], [4.855, 5.193, 0.064], [2.365, 6.092, 7.343], [9.158, 2.005, 5.97], [7.952, 2.896, 8.391], [6.506, 7.457, 0.539], [3.8, 1.104, 6.219], [8.287, 7.75, 7.437], [0.525, 9.309, 5.223], [9.512, 5.894, 2.2], [2.655, 9.525, 3.185], [6.433, 8.727, 5.282], [6.584, 9.945, 9.88], [9.169, 9.659, 9.779], [4.799, 6.241, 4.786], [6.649, 10.244, 7.306], [1.185, 3.609, 5.994]], "Zr": [[4.819, 9.208, 6.633], [6.044, 3.956, 9.142], [9.071, 6.649, 8.746], [7.645, 5.624, 0.857], [4.742, 0.247, 9.704], [4.593, 4.128, 1.937], [7.876, 0.608, 8.817], [9.936, 3.335, 9.113], [2.184, 8.588, 9.616], [6.49, 7.038, 3.92]]}}, "run_times": ["melt and quench on the learned potential PET-MAD-S 1.6 (with VASP's single points, to correct its pressure), 6 runs (96 to 104 atoms): 3,926 to 6,239 s each on 4 vCPUs (AMD EPYC, Intel Xeon).", "r²SCAN+rVV10 relaxation in VASP, 6 runs (96 to 104 atoms): 294 to 819 s each on 16 vCPUs (AMD EPYC).", "r²SCAN response to a field in VASP, 4 runs (96 to 104 atoms): 1,230 to 1,479 s each on 16 vCPUs (AMD EPYC, Intel Xeon).", "r²SCAN+rVV10 force constants in VASP, 4 runs (96 to 104 atoms): 505 to 860 s each on 16 vCPUs (AMD EPYC, Intel Xeon).", "r²SCAN+rVV10 elastic constants in VASP, 6 runs (96 to 104 atoms): 767 to 1,356 s each on 16 vCPUs (AMD EPYC, Intel Xeon).", "HSE06 levels in VASP, 4 runs (96 to 104 atoms): 240 to 295 s each on 16 vCPUs (AMD EPYC).", "r²SCAN optical spectrum in VASP, 4 runs (96 to 104 atoms): 607 to 860 s each on 16 vCPUs (AMD EPYC, Intel Xeon)."]}